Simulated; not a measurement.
{"guest": "Mg", "face": "Ti₅Si₃(0001)", "about": "Mg in place of Si, from the face inwards. That bears on whether it gathers at the face of a growing film of Ti5Si3, or is buried in it. The face was cut from the crystal with a = 7.44, c = 5.10 Å, with Si and Ti outermost. In r²SCAN+rVV10 a thinner clean slab has a lower magnetic state, which isn't used.", "method": "Plane-wave PAW DFT in VASP 6.6.1, with its usual datasets at 450 eV. rev-vdW-DF2 made the structures, from the proposals of the learned potential PET-MAD. RPBE, BEEF-vdW and r²SCAN+rVV10 are single points on those, with all lengths scaled to each one's own lattice. The face is an ideal one, in a small cell with no other defect, and energies are electronic unless they say otherwise. The slab is Ti28Si18, 12.8 Å thick with its lowest 16 atoms held, in a cell of 0.48 nm² by 26.3 Å. Its k-mesh is 3×3 for structures and 5×5 for energies, which are extrapolated from a Gaussian smearing of 0.2 eV, and have a dipole correction. The slab's runs have no spin, and each state was tested for a magnet from one start in rev-vdW-DF2. Against rev-vdW-DF2's, lengths are +1.1% in RPBE, +0.2% in BEEF-vdW, +0.0% in r²SCAN+rVV10. The guest is counted from solid Mg, and the atom that it replaces from solid Si, which needn't be in equilibrium with this compound.", "search": "One Si atom was replaced in each of 3 of its planes. At each site, PET-MAD relaxed 32 starts up to 1.5 Å off the site, and DFT the lowest one or two that stayed within 2.4 Å of it and left the other atoms on theirs. Any structure in which whole planes of the film had slid was set aside, even if lower, since these values are for the unfaulted film. The guest may be lower between the atoms, on top of the face, or where a neighbour has filled the site, none of which is sought here, and nor is any barrier.", "known_errors": ["Our check against measurements, mostly quoted ones, had only lone atoms in pure metals, with no halogen and only two on a lattice site. It added the interstitials' zero-point energies. For the deepest H's energy against the enthalpy of solution in the bulk, in 14 cases (H), rev-vdW-DF2 was off by a mean 0.11 eV (24% of their mean size), and by 21% in the changes between them, which met our mark. The first figure is 42% in RPBE, 52% in BEEF-vdW and 23% in r²SCAN+rVV10. For the face's state against the deepest, beside the enthalpy of segregation, in 15 cases (C, S, Si and H), rev-vdW-DF2 was off by a mean 0.29 eV (23% of their mean size), and by 56% in the changes between them, which missed our mark. The first figure is 25% in RPBE, 25% in BEEF-vdW and 30% in r²SCAN+rVV10. Those on a lattice site were off by 0.70 eV (50%) and 0.75 eV (79%), against measurements that we had marked beforehand as weak.", "In random samples, the differences between a case's states and tops moved by a mean 0.01 eV (1% of their mean size) and at most 0.10 eV, in 174 cases, with two more k-points each way in rev-vdW-DF2. Lone atoms' formation energies then moved by a mean 0.01 eV (1% of their mean size) and at most 0.14 eV, in 171 cases. The Bader charges' grid wasn't tested.", "Our DFT code, a second code with its own datasets, differed on the energies between states and tops by a mean 0.02 eV (1% of their mean size) and at most 0.14 eV, in 122 cases, and in r²SCAN+rVV10 by a mean 0.02 eV (1% of their mean size) and at most 0.15 eV, in 122 cases. It didn't repeat the formation energies.", "On lattice sites, a larger slab moved those differences in rev-vdW-DF2 by a mean 0.11 eV (13% of their mean size) and at most 0.53 eV, in 18 cases, and the formation energies by a mean 0.09 eV (5% of their mean size) and at most 0.59 eV, in 20 cases.", "Between the atoms, a larger slab moved those differences in rev-vdW-DF2 by a mean 0.08 eV (4% of their mean size) and at most 0.37 eV, in 9 cases, and the formation energies by a mean 0.05 eV (4% of their mean size) and at most 0.20 eV, in 9 cases.", "With three times the starts, on the same potential, 1 of 119 states and 1 of 15 tops were new or over 0.05 eV lower."], "sites": [{"site_under_the_outermost_atoms_Å": 0.0, "the_guest_lies": "beside or over the vacancy, rather than in it", "formation_energy_eV": {"rev-vdW-DF2": 1.73, "RPBE": 1.9, "BEEF-vdW": 1.79, "r²SCAN+rVV10": 2.02, "range": "0.29 eV, 16% of their mean size", "signs": "agree"}, "energy_over_that_at_5.1_Å_eV": {"rev-vdW-DF2": -1.7, "RPBE": -1.43, "BEEF-vdW": -1.62, "r²SCAN+rVV10": -1.53, "range": "0.27 eV, 17% of their mean size", "signs": "agree"}, "in_rev-vdW-DF2": {"move_off_the_site_Å": 1.09, "height_over_the_clean_face's_outermost_atoms_Å": 1.04, "nearest_neighbours_Å": {"Ti": [2.95, 2.95, 3.04, 3.05, 3.15]}, "bader_charge_e": 0.41, "largest_move_of_a_film_atom_Å": 0.49, "it_and_its_neighbours_Å": "Mg 0.00 0.00 1.04; Ti 1.93 0.55 -1.12; Ti -1.44 -1.40 -1.12; Ti 0.20 2.77 -0.20; Ti -2.50 1.22 -0.20; Ti 1.41 -2.44 -0.36"}}, {"site_under_the_outermost_atoms_Å": 2.6, "the_guest_lies": "in the site", "formation_energy_eV": {"rev-vdW-DF2": 3.27, "RPBE": 3.18, "BEEF-vdW": 3.24, "r²SCAN+rVV10": 3.36, "range": "0.18 eV, 6% of their mean size", "signs": "agree"}, "energy_over_that_at_5.1_Å_eV": {"rev-vdW-DF2": -0.16, "RPBE": -0.15, "BEEF-vdW": -0.16, "r²SCAN+rVV10": -0.19, "range": "0.04 eV, 24% of their mean size", "signs": "agree"}, "in_rev-vdW-DF2": {"move_off_the_site_Å": 0.08, "height_over_the_clean_face's_outermost_atoms_Å": -2.54, "nearest_neighbours_Å": {"Ti": [2.68, 2.68, 2.69, 2.69, 2.72, 2.74, 2.79, 2.79, 2.94], "Si": [2.87, 2.9]}, "bader_charge_e": 1.29, "largest_move_of_a_film_atom_Å": 0.15, "it_and_its_neighbours_Å": "Mg 0.00 0.00 -2.54; Ti 0.71 -2.22 -3.87; Ti 0.71 2.22 -3.87; Ti -2.17 1.60 -2.55; Ti -2.17 -1.60 -2.55; Ti -1.18 0.00 -0.10; Ti 2.74 0.00 -2.60; Ti 0.71 -2.25 -1.06; Ti 0.71 2.25 -1.06; Si 1.50 0.00 -0.10; Si 1.48 0.00 -5.04; Ti -1.22 0.00 -5.22"}}, {"site_under_the_outermost_atoms_Å": 5.1, "the_guest_lies": "in the site", "formation_energy_eV": {"rev-vdW-DF2": 3.43, "RPBE": 3.33, "BEEF-vdW": 3.41, "r²SCAN+rVV10": 3.55, "range": "0.22 eV, 6% of their mean size", "signs": "agree"}, "in_rev-vdW-DF2": {"move_off_the_site_Å": 0.08, "height_over_the_clean_face's_outermost_atoms_Å": -5.06, "nearest_neighbours_Å": {"Ti": [2.66, 2.66, 2.7, 2.7, 2.7, 2.7, 2.76, 2.91, 2.93], "Si": [2.87, 2.96]}, "bader_charge_e": 1.24, "largest_move_of_a_film_atom_Å": 0.19, "it_and_its_neighbours_Å": "Mg 0.00 0.00 -5.06; Ti -2.47 1.00 -5.09; Ti 0.37 2.64 -5.09; Ti 2.33 0.44 -3.79; Ti -1.55 -1.80 -3.79; Ti -1.53 -1.77 -6.41; Ti 2.30 0.44 -6.41; Ti 1.38 -2.39 -5.10; Si 0.76 -1.32 -2.63; Ti -0.59 1.02 -2.41; Ti -0.59 1.02 -7.74; Si 0.76 -1.32 -7.60"}}], "doubts": ["Some of these results are doubtful; see the notes after them."], "notes_on_the_results": {"doubts": ["The state at 0.0 Å wasn't fully relaxed, and has a force of 0.09 eV/Å.", "The state at 2.6 Å may be a magnet, as its test with spin gave no usable energy.", "The state at 5.1 Å may be a magnet, as its test with spin gave no usable energy."]}, "run_times": ["rev-vdW-DF2 single points on a crystal at several volumes in VASP, 3 runs (2 to 16 atoms): 395 to 1,258 s each on 16 vCPUs (AMD EPYC, Intel Xeon).", "RPBE single points on a crystal at several volumes in VASP, 3 runs (2 to 16 atoms): 23 to 595 s each on 16 vCPUs (AMD EPYC).", "BEEF-vdW single points on a crystal at several volumes in VASP, 3 runs (2 to 16 atoms): 395 to 1,285 s each on 16 vCPUs (AMD EPYC, Intel Xeon).", "r²SCAN+rVV10 single points on a crystal at several volumes in VASP, 3 runs (2 to 16 atoms): 168 to 1,272 s each on 16 vCPUs (AMD EPYC, Intel Xeon).", "a search with the learned potential PET-MAD, 4 runs (46 atoms): 35 to 38 s each on 16 vCPUs (AMD EPYC, Intel Xeon).", "rev-vdW-DF2 relaxation of a slab in VASP, with the learned potential PET-MAD choosing the steps, 5 runs (46 atoms): 838 to 2,270 s each on 16 vCPUs (AMD EPYC).", "rev-vdW-DF2 single point on a slab in VASP, with Bader's charges by critic2, 4 runs (46 atoms): 558 to 1,152 s each on 16 vCPUs (AMD EPYC, Intel Xeon).", "RPBE, BEEF-vdW and r²SCAN+rVV10 single points on a slab in VASP, 4 runs (46 atoms): 3,339 to 4,969 s each on 16 vCPUs (AMD EPYC, Intel Xeon).", "rev-vdW-DF2 test for spin in VASP, 4 runs (46 atoms): 2,541 to 6,853 s each on 16 vCPUs (AMD EPYC, Intel Xeon)."]}